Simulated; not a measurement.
{"formula": "Y7Ta3O18", "space_group": "P-1", "property": "relaxed structure and formation energy", "method": {"name": "r²SCAN", "program": "dft", "known_error": "On oxides and halides in our tests, it missed measured formation enthalpies by 0.07 eV per atom and volumes by 1% on average. Its competing phases and elements may have used any of our builds. Put on one zero, their energies agreed within 0.13 meV per atom in nine of ten, but about one magnetic run in fifty ended in another state."}, "notes": ["A learned potential took the relaxation's first steps, and DFT finished it. No distortion of lower symmetry was looked for, except any that an order of spins or orbitals brings, so the crystal may be unstable against one.", "The values with spin–orbit coupling rest on a further run, with no atom moved. All the others leave it out.", "The hull is built from a list of measured and predicted phases of these elements, in the same method. Most of those were relaxed by a learned potential and then loosely by DFT, which in a few left the potential's cell as it was.", "In our tests the cohesive energies of 22 transition metals missed by 0.4 eV per atom on average, and a compound carries its elements' errors in proportion.", "A label such as Y1 counts that element's sites, in the structure's order.", "The formation energy is relative to hcp Y (ferromagnetic in r²SCAN, unlike the real metal; the moments lower that metal by about 40 meV per Y atom), bcc Ta and O₂ molecules.", "Our list of phases has no other structure of this formula, so none was compared.", "The relaxed crystal is itself among the listed phases, one from the Materials Project.", "In a wide-gap oxide of Ti, V, Nb, Ta, Mo or W, the gap in r²SCAN is typically 0 to 15% below the measured edge of absorption, by our tests."], "values": {"formation_energy_eV_per_atom": -3.652, "energy_above_hull_meV_per_atom": 30, "cohesive_energy_eV_per_atom": 7.36, "band_gap_eV": 3.45, "gap_is_direct": false, "least_direct_gap_eV": 3.62, "density_g_per_cm3": 6.76, "volume_Å3_per_atom": 12.76, "magnetic_order": "none", "formation_energy_with_spin_orbit_eV_per_atom": -3.651, "band_gap_with_spin_orbit_eV": 3.43, "least_direct_gap_with_spin_orbit_eV": 3.59, "dimensions_of_bonding": 3, "is_polar": false, "nearest_neighbours_Å": {"Ta–O": 1.93, "Y–O": 2.19}, "neighbours": {"Y1 and Y4": "8 O at 2.24 to 2.80 Å [distorted YO₈ cube]", "Y2": "8 O at 2.28 to 2.43 Å", "Y3": "8 O at 2.23 to 2.75 Å [distorted YO₈ cube]", "Y5, Y6, Y7 and Y8": "7 O at 2.19 to 2.53 Å", "Ta1 and Ta4": "6 O at 1.93 to 2.02 Å [TaO₆ octahedron, angles 82 to 97°]", "Ta2": "8 O at 1.99 to 2.31 Å [distorted TaO₈ cube]", "Ta3": "7 O at 2.00 to 2.15 Å", "O1, O2, O3 and O4": "4 Y at 2.19 to 2.40 Å", "O5, O6, O7, O8, O10, O13 and O14": "1 Ta at 1.97 to 2.06 Å and 3 Y at 2.26 to 2.61 Å", "O9 and O15": "1 Ta at 1.93 to 1.94 Å and 3 Y (2 at 2.26 to 2.41 and 1 at 2.72 to 2.80 Å)", "O11": "3 Ta (1 at 2.01, 1 at 2.06 and 1 at 2.23 Å) and 1 Y at 2.43 Å", "O12": "2 Ta at 2.14 and 2.15 Å and 2 Y at 2.29 and 2.39 Å", "O16 and O18": "2 Ta at 2.00 to 2.04 Å (141 to 145° apart) and 2 Y at 2.45 to 2.53 Å", "O17": "2 Ta at 2.01 and 2.31 Å and 2 Y at 2.30 and 2.75 Å"}, "shortest_distances_of_other_pairs_Å": {"Ta–Ta": 3.3, "Y–Y": 3.43, "Y–Ta": 3.46}, "lowest_mixture_of_other_formulas": [{"formula": "Y3TaO7", "space_group": "C222_1", "share_of_atoms": 0.786, "formation_energy_eV_per_atom": -3.715, "structure_is_from": "the Materials Project"}, {"formula": "YTaO4", "space_group": "P2/c", "share_of_atoms": 0.214, "formation_energy_eV_per_atom": -3.563, "structure_is_from": "the Materials Project"}], "energy_above_that_mixture_meV_per_atom": 30}, "structure": {"cell": {"a": 6.388, "b": 6.382, "c": 18.588, "alpha": 89.93, "beta": 90.02, "gamma": 70.53}, "sites": [["Y", "1a", 0, 0, 0], ["Y", "1g", 0, 0.5, 0.5], ["Y", "2i", -0.0052, 0.0098, 0.3945], ["Y", "2i", -0.0179, 0.017, 0.8012], ["Y", "2i", 0.0316, 0.5038, 0.3015], ["Y", "2i", 0.0347, 0.5016, 0.899], ["Y", "2i", 0.5005, 0.9641, 0.0996], ["Y", "2i", 0.4966, 0.9685, 0.7002], ["Ta", "1e", 0.5, 0.5, 0], ["Ta", "1f", 0.5, 0, 0.5], ["Ta", "2i", 0.4977, 0.5009, 0.4113], ["Ta", "2i", 0.5017, 0.4967, 0.2039], ["O", "2i", 0.1305, 0.1296, 0.0992], ["O", "2i", 0.1301, 0.1282, 0.7052], ["O", "2i", 0.1398, 0.138, 0.3019], ["O", "2i", 0.1362, 0.1375, 0.899], ["O", "2i", 0.1567, 0.623, 0.4061], ["O", "2i", 0.1708, 0.1119, 0.4907], ["O", "2i", 0.1751, 0.5735, 0.1905], ["O", "2i", 0.178, 0.5706, 0.013], ["O", "2i", 0.1797, 0.5715, 0.7854], ["O", "2i", 0.1762, 0.5826, 0.606], ["O", "2i", 0.4037, 0.3695, 0.4987], ["O", "2i", 0.4, 0.8565, 0.5922], ["O", "2i", 0.4185, 0.8254, 0.2121], ["O", "2i", 0.4251, 0.8234, 0.9877], ["O", "2i", 0.4436, 0.8158, 0.8126], ["O", "2i", 0.4349, 0.4369, 0.8987], ["O", "2i", 0.4499, 0.8258, 0.3956], ["O", "2i", 0.4436, 0.4387, 0.3064]], "relaxed_in": "r²SCAN", "before_relaxation": {"source": "a calculated one from the Materials Project", "space_group": "P-1", "cell": {"a": 6.435, "b": 6.449, "c": 18.824, "alpha": 89.76, "beta": 89.93, "gamma": 70.32}, "sites": [["Y", "1a", 0, 0, 0], ["Y", "1g", 0, 0.5, 0.5], ["Y", "2i", 0.0011, 0.003, 0.3941], ["Y", "2i", 0.0006, 0.0027, 0.8016], ["Y", "2i", 0.0314, 0.5018, 0.3006], ["Y", "2i", 0.0364, 0.5017, 0.8996], ["Y", "2i", 0.4984, 0.963, 0.1001], ["Y", "2i", 0.4983, 0.9708, 0.7005], ["Ta", "1e", 0.5, 0.5, 0], ["Ta", "1f", 0.5, 0, 0.5], ["Ta", "2i", 0.4968, 0.4977, 0.4113], ["Ta", "2i", 0.4994, 0.4977, 0.204], ["O", "2i", 0.1274, 0.1286, 0.0993], ["O", "2i", 0.1298, 0.1305, 0.7047], ["O", "2i", 0.137, 0.1372, 0.3011], ["O", "2i", 0.1377, 0.1387, 0.8992], ["O", "2i", 0.1533, 0.6146, 0.4055], ["O", "2i", 0.1701, 0.1117, 0.4915], ["O", "2i", 0.1775, 0.5654, 0.1898], ["O", "2i", 0.1771, 0.572, 0.0129], ["O", "2i", 0.1776, 0.5746, 0.7864], ["O", "2i", 0.1783, 0.5899, 0.6056], ["O", "2i", 0.4067, 0.3675, 0.4999], ["O", "2i", 0.4087, 0.8607, 0.5926], ["O", "2i", 0.4209, 0.8226, 0.2122], ["O", "2i", 0.4272, 0.8231, 0.9874], ["O", "2i", 0.4327, 0.8217, 0.8118], ["O", "2i", 0.4356, 0.4376, 0.8988], ["O", "2i", 0.4371, 0.8231, 0.3941], ["O", "2i", 0.4449, 0.4385, 0.306]]}}, "notes_on_the_results": {"notes": ["Through its 7 to 8 O, each Y shares edges with 6 to 10 Y and 2 to 6 Ta, and corners with 0 to 1 Y and 0 to 2 Ta. Through their 6 O, Ta1 and Ta4 each share edges with 6 Y, and corners with 4 Y and 2 Ta (Ta–O–Ta 141 to 145°). Through its 8 O, Ta2 shares edges with 8 Y and 4 Ta. Through its 7 O, Ta3 shares edges with 6 Y and 3 Ta, and corners with 2 Y and 1 Ta.", "No moments survive from a start with parallel spins.", "The band gap is indirect, from the zone-boundary point k = (0.5, 0.5, 0) to Γ. The least direct gap lies at Γ. Here k is in the reciprocal axes of the conventional cell."]}, "run_times": {"relaxation_and_ground_state": ["The learned potential PET-MAD, first guess at the structure, which DFT may not use (56 atoms): 25 s on 4 vCPUs (AMD EPYC).", "r²SCAN single point, 2 runs (56 atoms): 14 s (9 k-points) and 2.4 min (16 k-points, spin-polarised) on 4 vCPUs.", "r²SCAN single point (56 atoms, 50 k-points): 4 s on one H100 GPU.", "r²SCAN relaxation (56 atoms, 16 k-points, 9 steps): 43 s on 16 vCPUs (Intel Xeon).", "r²SCAN single point with band energies, 2 runs (56 atoms, 16 k-points): 44 s (bands at 74 k-points) and 55 s (bands at 33 k-points) on 16 vCPUs.", "r²SCAN single point with band energies (56 atoms, 16 k-points, bands at 17 k-points): 4 s on one H100 GPU.", "r²SCAN+SOC single point with band energies (56 atoms, 9 k-points, bands at 13 k-points): 42 s on 16 vCPUs (AMD EPYC).", "Together these used 61 vCPU-minutes and 7 s of an H100."]}}